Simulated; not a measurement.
{"formula": "AgAlO2", "space_group": "R-3m", "property": "core-level shift in X-ray photoemission", "of": {"line": "O 1s", "reference": "IrO₂, in space group 136"}, "method": {"name": "r²SCAN without spin–orbit coupling, with a core electron taken out of one atom in a supercell of 64 atoms, and the valence electrons relaxed (ΔSCF). Our own script subtracts the reference crystal's result", "program": "VASP 6.6.1, with our DFT code and pydefect 0.10.1 for a charged supercell's images", "known_error": "In our tests on 16 lines of oxides with a gap, 11 shifts were 0.4 to 1.5 eV above the measured ones, by 1.1 on average, and the others, which were Ti's and those of the narrow-gap Bi₂O₂Se, were up to 0.8 below them."}, "notes": ["The hole leaves the supercell charged. The screening part includes a correction of +0.44 eV for its periodic images, with the electrons' permittivity of 5.0 to 5.5 that our DFT code gives in r²SCAN.", "Counted from the valence band's top, as the known error's measurements of such crystals are too, a shift tells as much of that top as of the atom's charge. Counted from the Fermi level, as most spectra are, the line would lie higher by up to that top's real distance from the conduction band. The top is r²SCAN's, whose error differs between kinds of state, so a small shift between two crystals with unlike tops may be the functional's.", "A positive shift is a higher binding energy than the reference's. The initial-state part is from the level's depth in the ground state, and the screening part is positive where the hole is screened less well than in the reference. Satellites, vibrations and surfaces are left out.", "The level's depth is from the crystal's own cell, and the screening part from two runs of the supercell with the same settings, with the hole and without. There the hole's atom is a species of its own, and the others may have softer PAW files.", "The reference was calculated at its measured structure.", "The remaining notes are on the crystal's structure and ground state.", "r²SCAN puts Cu's and Ag's filled d levels too high, so such a compound's gap is typically 0.8 to 1.5 eV too narrow, and can close."], "structure": {"cell": {"a": 2.88, "c": 18.39}, "sites": [["Ag", "3a", 0, 0, 0], ["Al", "3b", 0, 0, 0.5], ["O", "6c", 0, 0, 0.1148]], "relaxed_in": "r²SCAN", "starting_structure": "a calculated one from the Materials Cloud three-dimensional crystals database, as copied in the data set Massive Atomic Diversity"}, "values": {"binding_energy_from_the_valence_band_top_eV": 529.3, "binding_energy_shift_eV": -0.7, "initial_state_part_eV": -2.47, "screening_part_eV": 1.77, "counted_from": "the valence band's top", "reference_counted_from": "the Fermi level"}, "ground_state": {"method": "r²SCAN", "program": "our DFT code", "energy_above_hull_meV_per_atom": 0, "magnetic_order": "none"}, "run_times": {"this_property": ["Our DFT code, r²SCAN DFPT permittivity and Born charges with their ground state (4 atoms, 400 k-points, 400-point k-mesh for the density and further k-points of its own for the field's response): 7 s on 4 vCPUs (AMD EPYC).", "pydefect, image-charge correction: 1 s on 4 vCPUs (AMD EPYC).", "Its runs, timed or not, include those on its reference."]}}